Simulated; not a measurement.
{"formula": "VMo3Cr4", "space_group": "Pmmm", "property": "relaxed structure and formation energy", "method": {"name": "r²SCAN", "program": "dft", "known_error": "On magnetic metals in our tests, it missed measured formation enthalpies by 0.08 eV per atom and volumes by 2% on average. Its competing phases and elements may have used any of our builds. Put on one zero, their energies agreed within 0.13 meV per atom in nine of ten, but about one magnetic run in fifty ended in another state."}, "notes": ["A learned potential took the relaxation's first steps, and DFT finished it. No distortion of lower symmetry was looked for, except any that an order of spins or orbitals brings, so the crystal may be unstable against one.", "The hull is built from a list of measured and predicted phases of these elements, in the same method. Most of those were relaxed by a learned potential and then loosely by DFT, which in a few left the potential's cell as it was.", "In our tests the cohesive energies of 22 transition metals missed by 0.4 eV per atom on average, and a compound carries its elements' errors in proportion.", "The states at the Fermi level are averaged over about 0.1 eV.", "A label such as Mo1 counts that element's sites, in the structure's order.", "The formation energy is relative to bcc V, bcc Mo and antiferromagnetic bcc Cr.", "Our list of phases has no other structure of this formula, so none was compared.", "r²SCAN puts the magnetic metals Cr, Fe and Co too low in energy beside many of their compounds, so one that has been made can seem unstable, most of all where that element is among its competing phases. In our tests, the formation energies of CoSb, Co₂P, Zr₂Co, HfCo₂, FeGe, FeSi and Cr₃Si lay about 0.1 to 0.2 eV per atom above measured ones, but those of Pt's alloys with Cr or Fe (CrPt₃, FePt, FePt₃ and Fe₃Pt) lay about as far below.", "r²SCAN can give a metal moments that are too large, or that the real one lacks, and can choose the wrong order."], "values": {"formation_energy_eV_per_atom": 0.107, "energy_above_hull_meV_per_atom": 160, "cohesive_energy_eV_per_atom": 4.33, "band_gap_eV": 0.0, "states_at_fermi_level_per_eV_per_atom": 0.4, "unenhanced_sommerfeld_coefficient_mJ_per_K2_per_mol_of_atoms": 0.94, "density_g_per_cm3": 8.44, "volume_Å3_per_atom": 13.45, "magnetic_order": "ferrimagnetic", "kind_of_order_is_decided_in_this_method": true, "net_moment_μB_per_formula_unit": 0.98, "dimensions_of_bonding": 3, "is_polar": false, "nearest_neighbours_Å": {"Mo–Cr": 2.57, "V–Cr": 2.58}, "neighbours": {"V": "8 Cr (4 at 2.58 and 4 at 2.60 Å), 4 Mo at 2.98 Å and 2 V at 3.00 Å", "Mo1": "8 Cr (4 at 2.60 and 4 at 2.61 Å) and 6 Mo (2 at 3.00 and 4 at 3.02 Å)", "Mo2": "8 Cr (2 at 2.57, 4 at 2.60 and 2 at 2.62 Å), 2 V at 2.98 Å and 4 Mo (2 at 3.00 and 2 at 3.02 Å)", "Cr1": "4 Mo at 2.57 Å, 4 V at 2.60 Å and 6 Cr (4 at 2.98 and 2 at 3.00 Å)", "Cr2": "8 Mo (4 at 2.60 and 4 at 2.62 Å) and 6 Cr (2 at 3.00 and 4 at 3.01 Å)", "Cr3": "2 V at 2.58 Å, 6 Mo (4 at 2.60 and 2 at 2.61 Å) and 6 Cr (2 at 2.98, 2 at 3.00 and 2 at 3.01 Å)"}, "lowest_mixture_of_other_formulas": [{"formula": "Cr", "share_of_atoms": 0.5}, {"formula": "V2Mo7", "space_group": "P-3m1", "share_of_atoms": 0.375, "formation_energy_eV_per_atom": -0.098, "structure_is_by_analogy": true}, {"formula": "VMo2", "space_group": "I4/mmm", "share_of_atoms": 0.125, "formation_energy_eV_per_atom": -0.131, "structure_is_from": "Alexandria"}], "energy_above_that_mixture_meV_per_atom": 160}, "structure": {"cell": {"a": 2.997, "b": 4.24, "c": 8.464}, "sites": [["V", "1a", 0, 0, 0], ["Mo", "1c", 0, 0, 0.5], ["Mo", "2r", 0, 0.5, 0.2467], ["Cr", "1f", 0.5, 0.5, 0], ["Cr", "1h", 0.5, 0.5, 0.5], ["Cr", "2s", 0.5, 0, 0.2478]], "relaxed_in": "r²SCAN", "before_relaxation": {"source": "a calculated one from the Alexandria database", "space_group": "Pmmm", "cell": {"a": 2.998, "b": 4.244, "c": 8.46}, "sites": [["V", "1a", 0, 0, 0], ["Mo", "1c", 0, 0, 0.5], ["Mo", "2r", 0, 0.5, 0.2458], ["Cr", "1f", 0.5, 0.5, 0], ["Cr", "1h", 0.5, 0.5, 0.5], ["Cr", "2s", 0.5, 0, 0.246]]}}, "run_times": {"relaxation_and_ground_state": ["The learned potential PET-OMat, first guess at the structure, which DFT may not use (8 atoms): 8 s on 4 vCPUs (AMD EPYC).", "r²SCAN single point, 2 runs (8 atoms, spin-polarised): 19 s (80 k-points) and 41 s (378 k-points, light settings) on 4 vCPUs (AMD EPYC).", "r²SCAN relaxation, 3 runs (8 atoms, spin-polarised): from 13 s (288 k-points, 7 steps) to 19 s (840 k-points, 5 steps) on 16 vCPUs (AMD EPYC), summing to 48 s.", "r²SCAN single point, 53 runs (8 atoms, light settings): from 7 s (420 k-points) to 53 s (420 k-points, spin-polarised) on 4 vCPUs, summing to 22 min.", "r²SCAN single point, 17 runs (spin-polarised): from 11 s (8 atoms, 840 k-points) to 33 s (16 atoms, 224 k-points, light settings) on 16 vCPUs, summing to 5.0 min.", "r²SCAN single point with band energies (8 atoms, 840 k-points, bands at 342 k-points, spin-polarised): 11 s on 16 vCPUs (AMD EPYC).", "Together these used 3.1 vCPU-hours."]}}